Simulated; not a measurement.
{"formula": "Ta2Cu3Ge", "space_group": "P6_3/mmc", "property": "relaxed structure and formation energy", "method": {"name": "r²SCAN", "program": "dft", "known_error": "On alloys and other crystals with few anions or none in our tests, it missed measured formation enthalpies by 0.05 eV per atom and volumes by 1.5% on average. Its competing phases and elements may have used any of our builds. Put on one zero, their energies agreed within 0.13 meV per atom in nine of ten, but about one magnetic run in fifty ended in another state."}, "notes": ["A learned potential took the relaxation's first steps, and DFT finished it. No distortion of lower symmetry was looked for, except any that an order of spins or orbitals brings, so the crystal may be unstable against one.", "The values with spin–orbit coupling rest on a further run, with no atom moved. All the others leave it out.", "The hull is built from a list of measured and predicted phases of these elements, in the same method. Most of those were relaxed by a learned potential and then loosely by DFT, which in a few left the potential's cell as it was.", "In our tests the cohesive energies of 22 transition metals missed by 0.4 eV per atom on average, and a compound carries its elements' errors in proportion.", "The states at the Fermi level are averaged over about 0.1 eV.", "The formation energy is relative to bcc Ta, fcc Cu and diamond Ge.", "Our list of phases has no other structure of this formula, so none was compared."], "values": {"formation_energy_eV_per_atom": -0.109, "energy_above_hull_meV_per_atom": 87, "cohesive_energy_eV_per_atom": 5.35, "band_gap_eV": 0.0, "states_at_fermi_level_per_eV_per_atom": 0.78, "unenhanced_sommerfeld_coefficient_mJ_per_K2_per_mol_of_atoms": 1.84, "density_g_per_cm3": 12.57, "volume_Å3_per_atom": 13.77, "magnetic_order": "none", "formation_energy_with_spin_orbit_eV_per_atom": -0.11, "band_gap_with_spin_orbit_eV": 0.0, "states_at_fermi_level_with_spin_orbit_per_eV_per_atom": 0.79, "dimensions_of_bonding": 3, "is_polar": false, "nearest_neighbours_Å": {"Cu–Cu": 2.38, "Cu–Ge": 2.46, "Ta–Cu": 2.83}, "neighbours": {"Ta": "9 Cu (3 at 2.83 and 6 at 2.87 Å), 3 Ge at 2.88 Å and 4 Ta (1 at 2.96 and 3 at 3.01 Å)", "Cu": "4 Cu (2 at 2.38 and 2 at 2.53 Å), 2 Ge at 2.46 Å and 6 Ta (2 at 2.83 and 4 at 2.87 Å) [icosahedron]", "Ge": "6 Cu at 2.46 Å and 6 Ta at 2.88 Å [icosahedron]"}, "shortest_distances_of_other_pairs_Å": {"Ge–Ge": 3.95}, "lowest_mixture_of_other_formulas": [{"formula": "Cu", "share_of_atoms": 0.476}, {"formula": "Ta5Ge3", "space_group": "I4/mcm", "share_of_atoms": 0.381, "formation_energy_eV_per_atom": -0.418, "structure_is_from": "our own calculations"}, {"formula": "Ta4CuGe", "space_group": "I422", "share_of_atoms": 0.143, "formation_energy_eV_per_atom": -0.256, "structure_is_by_analogy": true}], "energy_above_that_mixture_meV_per_atom": 87}, "structure": {"cell": {"a": 4.911, "c": 7.909}, "sites": [["Ta", "4f", "1/3", "2/3", 0.0631], ["Cu", "6h", 0.8281, 0.6562, 0.25], ["Ge", "2a", 0, 0, 0]], "relaxed_in": "r²SCAN", "before_relaxation": {"source": "a calculated one from the Alexandria database", "space_group": "P6_3/mmc", "cell": {"a": 4.951, "c": 7.992}, "sites": [["Ta", "4f", "1/3", "2/3", 0.0631], ["Cu", "6h", 0.828, 0.656, 0.25], ["Ge", "2a", 0, 0, 0]]}}, "notes_on_the_results": {"notes": ["No lower state came from starting with parallel or opposed spins."]}, "run_times": {"relaxation_and_ground_state": ["The learned potential PET-MAD, first guess at the structure, which DFT may not use (12 atoms): 14 s on 4 vCPUs (AMD EPYC).", "r²SCAN single point, 10 runs (12 atoms): from 12 s (245 k-points, light settings) to 34 s (245 k-points, spin-polarised, light settings) on 4 vCPUs (Intel Xeon), summing to 4.0 min.", "r²SCAN single point, 2 runs (24 atoms, 120 k-points, spin-polarised, light settings): 32 to 33 s each on 16 vCPUs (Intel Xeon).", "r²SCAN relaxation (12 atoms, 320 k-points, 5 steps): 9 s on 16 vCPUs (Intel Xeon).", "r²SCAN single point with band energies (12 atoms, 320 k-points, bands at 138 k-points): 13 s on 16 vCPUs (Intel Xeon).", "r²SCAN single point with density of states (12 atoms, 144 k-points, 1,152-point k-mesh for the density of states): 25 s on 4 vCPUs (Intel Xeon).", "r²SCAN+SOC single point with density of states (12 atoms, 144 k-points, 1,152-point k-mesh for the density of states): 30 s on 16 vCPUs (Intel Xeon).", "Together these used 50 vCPU-minutes."]}}